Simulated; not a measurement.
{"formula": "C9H14O6", "space_group": "P2_1", "property": "relaxed structure and formation energy", "method": {"name": "r²SCAN+rVV10", "program": "dft", "known_error": "On molecular and organic crystals with hydrogen in our tests, none with a Hubbard U, it put 14 formation energies 0.1 eV per atom below their measured enthalpies, and made volumes 5% too small, on average. Its competing phases and elements may have used any of our builds. Put on one zero, their energies agreed within 0.13 meV per atom in nine of ten, but about one magnetic run in fifty ended in another state."}, "notes": ["The hull is built from a list of measured and predicted phases of these elements, in the same method. Most of those were relaxed by a learned potential and then loosely by DFT, which in a few left the potential's cell as it was.", "The formation energy leaves out zero-point energy, which matters with so much hydrogen.", "The cohesive energy is relative to free atoms, and not to free molecules.", "An organic compound can lie far above the hull and still keep, since its bonds change only over high barriers.", "The groups are judged by their atoms' distances, and leave out bonds to metals.", "A label such as C1 counts that element's sites, in the structure's order.", "The formation energy is relative to graphite, H₂ molecules and O₂ molecules.", "Our list of phases has no other structure of this formula, so none was compared.", "In a crystal of molecules, the gap in r²SCAN+rVV10 was typically 35 to 45% narrower than by G₀W₀ in our tests."], "values": {"formation_energy_eV_per_atom": -0.496, "energy_above_hull_meV_per_atom": 189, "cohesive_energy_eV_per_atom": 4.61, "band_gap_eV": 4.68, "gap_is_direct": false, "least_direct_gap_eV": 4.69, "density_g_per_cm3": 1.62, "volume_Å3_per_atom": 7.73, "magnetic_order": "none", "covalent_groups_of_non_metals_per_formula_unit": {"C9H14O6": 1}, "dimensions_of_bonding": 0, "is_polar": true, "nearest_neighbours_Å": {"H–O": 0.98, "C–H": 1.09, "C–O": 1.23}, "neighbours": {"C1": "2 H at 1.09 Å (107° apart) and 2 C at 1.49 and 1.52 Å (C–C–C 111°)", "C2": "2 O at 1.23 and 1.33 Å (118° apart) and 1 C at 1.49 Å", "C3 and C7": "1 H at 1.10 Å, 1 O at 1.42 Å and 2 C at 1.53 to 1.54 Å", "C4 and C6": "1 H at 1.09 Å and 3 C at 1.52 to 1.56 Å", "C5 and C8": "2 H at 1.09 to 1.10 Å (108 to 109° apart), 1 O at 1.42 to 1.46 Å and 1 C at 1.52 Å (O–C–C 110 to 114°)", "C9": "1 O at 1.42 Å and 3 C (1 at 1.52, 1 at 1.54 and 1 at 1.56 Å)", "H1 and H14": "1 O at 0.98 Å, facing 1 O at 1.87 to 1.88 Å (O–H···O 155 to 157°)", "H2, H3, H4, H5, H7, H9, H10, H11, H12 and H13": "1 C at 1.09 to 1.10 Å", "H6 and H8": "1 O at 0.98 Å, facing 1 O at 1.70 to 1.74 Å (O–H···O 170 to 173°)", "O1": "1 C at 1.23 Å", "O2, O4, O5 and O6": "1 H at 0.98 Å and 1 C at 1.42 Å", "O3": "2 C at 1.33 and 1.46 Å (117° apart)"}, "lowest_mixture_of_other_formulas": [{"formula": "H2O", "space_group": "R-3", "share_of_atoms": 0.621, "formation_energy_eV_per_atom": -1.067, "structure_is_from": "the Materials Project"}, {"formula": "C", "share_of_atoms": 0.293}, {"formula": "CH4", "space_group": "I-43m", "share_of_atoms": 0.086, "formation_energy_eV_per_atom": -0.258, "structure_is_from": "the Materials Project"}], "energy_above_that_mixture_meV_per_atom": 189}, "structure": {"cell": {"a": 8.691, "b": 5.028, "c": 10.39, "beta": 99.01}, "sites": [["C", "2a", 0.0365, 0, 0.3129], ["C", "2a", 0.0422, 0.2752, 0.3664], ["C", "2a", 0.177, 0.1087, 0.1215], ["C", "2a", 0.1764, 0.9452, 0.2453], ["C", "2a", 0.306, 0.1699, 0.4517], ["C", "2a", 0.3324, 0.0179, 0.3308], ["C", "2a", 0.3476, 0.1004, 0.1024], ["C", "2a", 0.3989, 0.5981, 0.7333], ["C", "2a", 0.4293, 0.1708, 0.2406], ["H", "2a", 0.0045, 0.1653, 0.9844], ["H", "2a", 0.0362, 0.8612, 0.3939], ["H", "2a", 0.073, 0.472, 0.7529], ["H", "2a", 0.1483, 0.3162, 0.1399], ["H", "2a", 0.177, 0.7346, 0.2197], ["H", "2a", 0.2252, 0.832, 0.76], ["H", "2a", 0.2781, 0.0349, 0.5269], ["H", "2a", 0.3558, 0.807, 0.9776], ["H", "2a", 0.3535, 0.6397, 0.6308], ["H", "2a", 0.3748, 0.2431, 0.0294], ["H", "2a", 0.3929, 0.8341, 0.364], ["H", "2a", 0.3829, 0.3857, 0.7511], ["H", "2a", 0.4067, 0.2889, 0.4914], ["H", "2a", 0.4271, 0.55, 0.1867], ["O", "2a", 0.069, 0.9277, 0.6441], ["O", "2a", 0.0703, 0.013, 0.0142], ["O", "2a", 0.1789, 0.3618, 0.4279], ["O", "2a", 0.3163, 0.7537, 0.8144], ["O", "2a", 0.3923, 0.8397, 0.0709], ["O", "2a", 0.4117, 0.4466, 0.2631]], "relaxed_in": "r²SCAN+rVV10", "before_relaxation": {"source": "a measured one from the Crystallography Open Database", "space_group": "P2_1", "cell": {"a": 8.751, "b": 5.173, "c": 10.606, "beta": 98.68}, "sites": [["C", "2a", 0.037, 0, 0.3126], ["C", "2a", 0.0432, 0.2676, 0.3645], ["C", "2a", 0.1754, 0.104, 0.1233], ["C", "2a", 0.1756, 0.9459, 0.2446], ["C", "2a", 0.3048, 0.1631, 0.4468], ["C", "2a", 0.3309, 0.0187, 0.327], ["C", "2a", 0.3444, 0.1008, 0.1036], ["C", "2a", 0.4039, 0.6028, 0.7367], ["C", "2a", 0.425, 0.1695, 0.2381], ["H", "2a", 0.0166, 0.1217, 0.9856], ["H", "2a", 0.0363, 0.8774, 0.3817], ["H", "2a", 0.0578, 0.4773, 0.7468], ["H", "2a", 0.1458, 0.2822, 0.1395], ["H", "2a", 0.1771, 0.7617, 0.2233], ["H", "2a", 0.2446, 0.8168, 0.7733], ["H", "2a", 0.2825, 0.0388, 0.51], ["H", "2a", 0.3596, 0.8174, 0.9977], ["H", "2a", 0.3634, 0.6331, 0.6476], ["H", "2a", 0.3655, 0.2287, 0.0403], ["H", "2a", 0.3866, 0.8585, 0.3531], ["H", "2a", 0.3894, 0.4217, 0.7553], ["H", "2a", 0.3993, 0.2526, 0.4813], ["H", "2a", 0.4281, 0.5214, 0.2], ["O", "2a", 0.065, 0.9161, 0.6458], ["O", "2a", 0.0712, 0.0044, 0.0192], ["O", "2a", 0.179, 0.35, 0.4252], ["O", "2a", 0.3236, 0.7599, 0.8156], ["O", "2a", 0.391, 0.8479, 0.073], ["O", "2a", 0.4052, 0.4383, 0.2603]]}}, "measured": ["Measured at an unlisted temperature: a = 8.751 Å, b = 5.173 Å, c = 10.606 Å and β = 98.68° (Valladares and Rios, Journal of natural products, 2007; COD 1505220). The relaxed volume is 5.5% smaller. In the measured cell, the relaxed fractional coordinates put every atom but H within 0.08 Å of its measured place, and every H within 0.24 Å. A measured place of H is often rough, above all where it was found with X-rays, which hardly see H and put it too near the atom that it is bonded to."], "notes_on_the_results": {"notes": ["DFT reaches this structure both by itself and after a learned potential has taken the relaxation's first steps. No distortion of lower symmetry was looked for, except any that an order of spins or orbitals brings, so the crystal may be unstable against one.", "Its volume ends 6% smaller than in the measured structure from which it began. The calculation leaves out thermal and zero-point expansion.", "The strongest bonds, judged by their lengths, form separate C₉H₁₄O₆ groups, and the shortest contact between those is H–O at 1.70 Å. Between atoms other than H it is O–O at 2.68 Å.", "No moments survive from a start with parallel spins.", "The band gap is indirect, from Γ to the zone-boundary point k = (0.5, 0, 0). The least direct gap lies at Γ. Here k is in the reciprocal axes of the conventional cell."]}, "run_times": {"relaxation_and_ground_state": ["The learned potential PET-MAD, first guess at the structure, which DFT may not use (58 atoms): 38 s on 4 vCPUs (AMD EPYC).", "r²SCAN+rVV10 single point, 2 runs (58 atoms, 24 k-points, spin-polarised): 15 to 16 s each on 16 vCPUs (AMD EPYC).", "r²SCAN+rVV10 relaxation, 4 runs (58 atoms): from 18 s (18 k-points, 8 steps) to 29 s (24 k-points, 13 steps) on 16 vCPUs (AMD EPYC), summing to 87 s.", "r²SCAN+rVV10 single point with band energies, 2 runs (58 atoms, 24 k-points): 15 s (bands at 11 k-points) and 29 s (bands at 73 k-points) on 16 vCPUs.", "Together these used 46 vCPU-minutes."]}}